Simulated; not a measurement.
{"formula": "HoVO4", "space_group": "I4_1/amd", "property": "the elastic constants, and the bulk, shear and Young's moduli", "method": {"name": "small strains, starting from the crystal as relaxed in r²SCAN+D4", "program": "our DFT code", "run_in": "r²SCAN+D4", "as_run": ["Our DFT code strained the relaxed crystal, in r²SCAN+D4."], "in_general": "The cell is strained slightly along each independent direction, its atoms are relaxed, and the elastic constants are read from the stresses, in the ground state's own method and magnetic order. The moduli are Hill's means for a dense polycrystal at 0 K. They say how a perfect crystal gives at first, and nothing of when it yields or breaks. Our DFT code, VASP or ABINIT gives the forces and stresses, and our own scripts fit the constants to them. Outside our DFT code they also relax the atoms, and they correct VASP's stress for its cutoff.", "caveats": ["Our PAW files hold the 4f electrons of Ho in the core, as those of a trivalent ion, so its 4f moments and levels are left out unless a method treats that shell by name."]}, "notes": ["Our DFT code strained the relaxed crystal, in r²SCAN+D4."], "caution": "Some of these results are doubtful; see the notes after them.", "values": {"bulk_modulus_in_GPa": 150, "shear_modulus_in_GPa": 57, "Young's_modulus_in_GPa": 151}, "structure": {"origin_choice": 2, "cell": {"a": 7.072, "c": 6.241}, "sites": [["Ho", "4a", 0, 0.75, 0.125], ["V", "4b", 0, 0.25, 0.375], ["O", "16h", 0, 0.0651, 0.2001]], "relaxed_in": "r²SCAN+D4", "starting_structure": "a measured one from the Crystallography Open Database"}, "notes_on_the_results": {"notes": ["Elastic constants in GPa (atoms relaxed under strains of about 1%, x along a and y in the plane of a and b): C₁₁ = 276, C₁₂ = 54.1, C₁₃ = 93.0, C₃₃ = 338, C₄₄ = 51.1, C₆₆ = 19.2.", "A polycrystal, by Hill's mean: bulk modulus 150 GPa, shear modulus 56.6 GPa, Young's modulus 151 GPa, Poisson's ratio 0.33. The crystal is so anisotropic that the mean is only a rough guide, since Reuss's and Voigt's bounds put the shear modulus between 45.6 and 67.6 GPa.", "A scan of these strained cells with the program dftd4 found no sharp step in D4."]}, "run_times": {"this_calculation": ["Our DFT code, r²SCAN+D4 relaxation in a fixed cell for the elastic constants, 2 runs (12 atoms, 5×5×5 k-mesh, 5 steps): 10 to 14 s each on 16 vCPUs (AMD EPYC).", "Our DFT code, r²SCAN+D4 relaxation in a fixed cell for the elastic constants, 3 runs (12 atoms, 5×5×5 k-mesh): from 12 s (2 steps) to 39 s (4 steps) on 4 vCPUs, summing to 74 s.", "dftd4, D4 dispersion coefficients under strain (12 atoms): 2 s on 4 vCPUs (AMD EPYC).", "Together these used 11 vCPU-minutes."]}}